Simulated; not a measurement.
{"formula": "K4VP2S9", "space_group": "Pna2_1", "property": "a calculation that gave no result", "of": {"calculation": "magnetocrystalline anisotropy", "settings": {"functional": "r2SCAN", "self-consistent": false}}, "method": {"name": "magnetocrystalline anisotropy, for the crystal as relaxed in r²SCAN+rVV10", "program": "dft"}, "notes": ["The remaining notes are on the crystal's structure and ground state.", "Without a U, the gap in r²SCAN+rVV10 of a compound with moments on an open d shell can be several times too narrow.", "r²SCAN+rVV10 can choose the wrong magnetic order, or give one to a crystal that really has none."], "caution": "The crystal's structure or ground state is in some doubt; see the notes after the results.", "structure": {"cell": {"a": 19.195, "b": 6.734, "c": 12.745}, "sites": [["K", "4a", 0.0345, 0.2437, 0], ["K", "4a", 0.0678, 0.7502, 0.2003], ["K", "4a", 0.182, 0.7448, 0.6495], ["K", "4a", 0.2158, 0.2502, 0.8503], ["V", "4a", 0.125, 0.141, 0.425], ["P", "4a", 0.019, 0.7489, 0.825], ["P", "4a", 0.2308, 0.7481, 0.0252], ["S", "4a", 0.014, 0.2481, 0.4824], ["S", "4a", 0.0669, 0.4966, 0.7852], ["S", "4a", 0.0696, 0.996, 0.7827], ["S", "4a", 0.0814, 0.2484, 0.2614], ["S", "4a", 0.1248, 0.8272, 0.425], ["S", "4a", 0.1687, 0.2467, 0.5889], ["S", "4a", 0.1808, 0.4998, 0.0671], ["S", "4a", 0.1825, 0.9994, 0.0656], ["S", "4a", 0.2362, 0.2464, 0.3678]], "relaxed_in": "r²SCAN+rVV10", "starting_structure": "a measured one from the Crystallography Open Database"}, "ground_state": {"method": "r²SCAN+rVV10", "program": "dft", "energy_above_hull_meV_per_atom": 0, "magnetic_order": "ferromagnetic", "kind_of_order_is_decided_in_this_method": false}, "notes_on_the_results": {"notes": ["The anisotropy is not settled, since the spins' response to spin–orbit coupling comes out unstable. An unstable response may be the method's fault, or the calculated collinear order may be no minimum.", "The remaining notes are on the crystal's structure and ground state.", "The magnetic order is undecided, since the lowest states are too close to rank with confidence."]}, "run_times": {"this_calculation": ["r²SCAN single point with force-theorem magnetic anisotropy, stopped by an error, 3 runs (64 atoms, 6 k-points, spin-polarised): 15 to 16 min each on 16 vCPUs (AMD EPYC), summing to 46 min."]}}